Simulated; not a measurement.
{"series": "Ions by the loss of OEt from M(OEt)2, in the gas", "what_changes": "the central atom, M", "about": "These values are gathered from the members' own records, and the series may have further members that aren't given here. A pair of members is compared in the methods that have both. The methods disagree on it if two put it in opposite orders, each by more than any stated margin, and it's otherwise too close to tell if one is within that margin. Signs are counted likewise. A percentage is null where the mean size is within the margin. Agreement between methods doesn't show that they're right.", "quantities": [{"quantity": "the threshold at 0 K of dissociative attachment, with the electron on what is lost, in eV", "methods_and_checks": ["A threshold is the least energy that an electron has to bring for the parts at rest, with no barrier or resonance calculated, and a negative one means that the step gives out energy. Single points in PySCF, in a triple-zeta basis with diffuse functions (quadruple zeta for CCSD(T)), on ωB97X-D3(BJ) structures, with a shared spin–orbit shift and, unless the value is vertical, zero-point energy. A member may never have been made. Each ion has the lowest form that any start reached. Other isomers weren't searched for, and may lie lower. Thresholds of attachment aren't checked against measurements."], "members": [{"member": "e⁻ + Mg(OEt)2 → Mg(OEt) + OEt⁻", "ωB97M-V": 2.48, "PBE0-D3(BJ)": 2.25, "r²SCAN-D4": 2.23, "B2GP-PLYP-D3(BJ)": 2.41, "CCSD(T)": 2.5}, {"member": "e⁻ + Ti(OEt)2 → Ti(OEt) + OEt⁻", "note": "The methods disagree on the spin of Ti(OEt): the doublet is lower in ωB97M-V, by up to 0.07 eV. The relaxed Ti(OEt) is taken as the quartet in every method.", "ωB97M-V": 3.3, "PBE0-D3(BJ)": 3.28, "r²SCAN-D4": 3.31, "B2GP-PLYP-D3(BJ)": 3.5, "CCSD(T)": 3.62}, {"member": "e⁻ + Zr(OEt)2 → Zr(OEt) + OEt⁻", "note": "The methods disagree on the spin of Zr(OEt)2: the triplet is lower in r²SCAN-D4, by up to 0.03 eV. The relaxed Zr(OEt)2 is taken as the singlet in every method. In ωB97M-V, Zr(OEt)2 is a mixture of spins (⟨S²⟩ is 0.48, against 0.00 for a pure singlet), and no energy is corrected for that. Its own record has more doubts.", "ωB97M-V": 3.28, "PBE0-D3(BJ)": 3.4, "r²SCAN-D4": 3.35, "B2GP-PLYP-D3(BJ)": 3.35, "CCSD(T)": 3.28}, {"member": "e⁻ + Hf(OEt)2 → Hf(OEt) + OEt⁻", "ωB97M-V": 3.56, "PBE0-D3(BJ)": 3.51, "r²SCAN-D4": 3.35, "B2GP-PLYP-D3(BJ)": 3.69, "CCSD(T)": 3.63}, {"member": "e⁻ + Nb(OEt)2 → Nb(OEt) + OEt⁻", "ωB97M-V": 3.54, "PBE0-D3(BJ)": 3.49, "r²SCAN-D4": 3.41, "B2GP-PLYP-D3(BJ)": 3.74, "CCSD(T)": 3.73}, {"member": "e⁻ + Ta(OEt)2 → Ta(OEt) + OEt⁻", "note": "The methods disagree on the spin of Ta(OEt)2: the quartet is lower in PBE0-D3(BJ), by up to 0.06 eV. The relaxed Ta(OEt)2 is taken as the doublet in every method. In the reference determinant of CCSD(T), Ta(OEt) is a mixture of spins (⟨S²⟩ is 2.18, against 2.00 for a pure triplet), which makes CCSD(T) and B2GP-PLYP-D3(BJ) less sure.", "ωB97M-V": 3.84, "PBE0-D3(BJ)": 3.76, "r²SCAN-D4": 4.0, "B2GP-PLYP-D3(BJ)": 4.03, "CCSD(T)": 3.8}, {"member": "e⁻ + Zn(OEt)2 → Zn(OEt) + OEt⁻", "ωB97M-V": 1.97, "PBE0-D3(BJ)": 1.87, "r²SCAN-D4": 1.85, "B2GP-PLYP-D3(BJ)": 1.96}, {"member": "e⁻ + B(OEt)2 → B(OEt) + OEt⁻", "ωB97M-V": 1.85, "PBE0-D3(BJ)": 2.21, "r²SCAN-D4": 2.23, "B2GP-PLYP-D3(BJ)": 2.04, "CCSD(T)": 1.89}, {"member": "e⁻ + Al(OEt)2 → Al(OEt) + OEt⁻", "ωB97M-V": 0.9, "PBE0-D3(BJ)": 1.15, "r²SCAN-D4": 1.27, "B2GP-PLYP-D3(BJ)": 1.14, "CCSD(T)": 1.08}, {"member": "e⁻ + Ga(OEt)2 → Ga(OEt) + OEt⁻", "ωB97M-V": -0.16, "PBE0-D3(BJ)": -0.02, "r²SCAN-D4": 0.06, "B2GP-PLYP-D3(BJ)": -0.03, "CCSD(T)": -0.08}, {"member": "e⁻ + Si(OEt)2 → Si(OEt) + OEt⁻", "ωB97M-V": 3.22, "PBE0-D3(BJ)": 3.04, "r²SCAN-D4": 2.99, "B2GP-PLYP-D3(BJ)": 3.14, "CCSD(T)": 3.16}, {"member": "e⁻ + Ge(OEt)2 → Ge(OEt) + OEt⁻", "ωB97M-V": 2.34, "PBE0-D3(BJ)": 2.27, "r²SCAN-D4": 2.26, "B2GP-PLYP-D3(BJ)": 2.38, "CCSD(T)": 2.39}, {"member": "e⁻ + P(OEt)2 → P(OEt) + OEt⁻", "ωB97M-V": 2.05, "PBE0-D3(BJ)": 1.94, "r²SCAN-D4": 1.86, "B2GP-PLYP-D3(BJ)": 1.93, "CCSD(T)": 1.94}, {"member": "e⁻ + As(OEt)2 → As(OEt) + OEt⁻", "ωB97M-V": 1.43, "PBE0-D3(BJ)": 1.39, "r²SCAN-D4": 1.35, "B2GP-PLYP-D3(BJ)": 1.41, "CCSD(T)": 1.41}, {"member": "e⁻ + Sb(OEt)2 → Sb(OEt) + OEt⁻", "ωB97M-V": 1.26, "PBE0-D3(BJ)": 1.22, "r²SCAN-D4": 1.18, "B2GP-PLYP-D3(BJ)": 1.26, "CCSD(T)": 1.25}, {"member": "e⁻ + S(OEt)2 → S(OEt) + OEt⁻", "ωB97M-V": 1.13, "PBE0-D3(BJ)": 1.07, "r²SCAN-D4": 0.98, "B2GP-PLYP-D3(BJ)": 1.03, "CCSD(T)": 1.1}, {"member": "e⁻ + Se(OEt)2 → Se(OEt) + OEt⁻", "ωB97M-V": 0.79, "PBE0-D3(BJ)": 0.79, "r²SCAN-D4": 0.72, "B2GP-PLYP-D3(BJ)": 0.79, "CCSD(T)": 0.86}, {"member": "e⁻ + Te(OEt)2 → Te(OEt) + OEt⁻", "ωB97M-V": 0.75, "PBE0-D3(BJ)": 0.74, "r²SCAN-D4": 0.67, "B2GP-PLYP-D3(BJ)": 0.77, "CCSD(T)": 0.82}], "agreement": {"margin": 0.05, "all methods": {"on_each_member's_sign": {"agree": 17, "disagree": 1}, "on_each_pair's_order": {"agree": 140, "disagree": 5, "too_close_to_tell": 8}}, "PBE0-D3(BJ) against ωB97M-V": {"on_each_member's_sign": {"agree": 17, "disagree": 0, "too_close_to_tell": 1}, "on_each_pair's_order": {"agree": 145, "disagree": 3, "too_close_to_tell": 5}, "mean_difference": -0.00944, "mean_absolute_difference_as_percent_of_the_mean_size": 5.0, "mean_absolute_difference_in_changes_between_members_as_percent_of_their_mean_size": 11.1}, "r²SCAN-D4 against ωB97M-V": {"on_each_member's_sign": {"agree": 17, "disagree": 1}, "on_each_pair's_order": {"agree": 140, "disagree": 4, "too_close_to_tell": 9}, "mean_difference": -0.0256, "mean_absolute_difference_as_percent_of_the_mean_size": 7.6, "mean_absolute_difference_in_changes_between_members_as_percent_of_their_mean_size": 15.3}, "B2GP-PLYP-D3(BJ) against ωB97M-V": {"on_each_member's_sign": {"agree": 17, "disagree": 0, "too_close_to_tell": 1}, "on_each_pair's_order": {"agree": 145, "disagree": 3, "too_close_to_tell": 5}, "mean_difference": 0.0561, "mean_absolute_difference_as_percent_of_the_mean_size": 4.8, "mean_absolute_difference_in_changes_between_members_as_percent_of_their_mean_size": 9.8}, "CCSD(T) against ωB97M-V": {"on_each_member's_sign": {"agree": 17, "disagree": 0}, "on_each_pair's_order": {"agree": 130, "disagree": 0, "too_close_to_tell": 6}, "mean_difference": 0.0482, "mean_absolute_difference_as_percent_of_the_mean_size": 3.8, "mean_absolute_difference_in_changes_between_members_as_percent_of_their_mean_size": 8.1}}}, {"quantity": "the threshold at 0 K of dissociative ionisation, in eV", "methods_and_checks": ["A threshold is the least energy that an electron has to bring for the parts at rest, with no barrier or resonance calculated, and a negative one means that the step gives out energy. Single points in PySCF, in a triple-zeta basis with diffuse functions (quadruple zeta for CCSD(T)), on ωB97X-D3(BJ) structures, with a shared spin–orbit shift and, unless the value is vertical, zero-point energy. A member may never have been made. Each ion has the lowest form that any start reached. Other isomers weren't searched for, and may lie lower. The check that follows covers only the members that are marked as within it. On 16 measured thresholds of dissociative ionisation (of halomethanes, three hydrides and three carbonyls), ωB97M-V is off by a mean of 0.25 eV (2.1%), which passes the limit of 3% that was set beforehand, as do its trends."], "members": [{"member": "e⁻ + Mg(OEt)2 → Mg(OEt)⁺ + OEt + 2 e⁻", "note": "OEt keeps 1 imaginary mode, of up to 64i cm⁻¹, which pushing the atoms that way didn't remove.", "ωB97M-V": 11.21, "PBE0-D3(BJ)": 11.07, "r²SCAN-D4": 11.06, "B2GP-PLYP-D3(BJ)": 11.33, "CCSD(T)": 11.44}, {"member": "e⁻ + Ti(OEt)2 → Ti(OEt)⁺ + OEt + 2 e⁻", "note": "ωB97M-V is 0.37 eV from CCSD(T) for this value, so the main value is unsure. OEt keeps 1 imaginary mode, of up to 64i cm⁻¹, which pushing the atoms that way didn't remove.", "ωB97M-V": 10.82, "PBE0-D3(BJ)": 10.76, "r²SCAN-D4": 10.76, "B2GP-PLYP-D3(BJ)": 11.0, "CCSD(T)": 11.19}, {"member": "e⁻ + Zr(OEt)2 → Zr(OEt)⁺ + OEt + 2 e⁻", "note": "The methods disagree on the spin of Zr(OEt)2: the triplet is lower in r²SCAN-D4, by up to 0.03 eV. The relaxed Zr(OEt)2 is taken as the singlet in every method. In ωB97M-V, Zr(OEt)2 is a mixture of spins (⟨S²⟩ is 0.48, against 0.00 for a pure singlet), and no energy is corrected for that. Its own record has more doubts.", "ωB97M-V": 10.77, "PBE0-D3(BJ)": 10.55, "r²SCAN-D4": 10.52, "B2GP-PLYP-D3(BJ)": 10.78, "CCSD(T)": 11.0}, {"member": "e⁻ + Hf(OEt)2 → Hf(OEt)⁺ + OEt + 2 e⁻", "note": "In the reference determinant of CCSD(T), Hf(OEt)⁺ is a mixture of spins (⟨S²⟩ is 0.42, against 0.00 for a pure singlet), which makes CCSD(T) less sure. OEt keeps 1 imaginary mode, of up to 64i cm⁻¹, which pushing the atoms that way didn't remove.", "ωB97M-V": 11.12, "PBE0-D3(BJ)": 11.0, "r²SCAN-D4": 10.85, "B2GP-PLYP-D3(BJ)": 11.22, "CCSD(T)": 11.33}, {"member": "e⁻ + Nb(OEt)2 → Nb(OEt)⁺ + OEt + 2 e⁻", "note": "OEt keeps 1 imaginary mode, of up to 64i cm⁻¹, which pushing the atoms that way didn't remove.", "ωB97M-V": 11.06, "PBE0-D3(BJ)": 11.02, "r²SCAN-D4": 11.0, "B2GP-PLYP-D3(BJ)": 11.21, "CCSD(T)": 11.32}, {"member": "e⁻ + Ta(OEt)2 → Ta(OEt)⁺ + OEt + 2 e⁻", "note": "The methods disagree on the spin of Ta(OEt)2: the quartet is lower in PBE0-D3(BJ), by up to 0.06 eV. The relaxed Ta(OEt)2 is taken as the doublet in every method. The doublet of Ta(OEt)⁺ lies too close to its quartet to be sure of its spin. Its own record has more doubts.", "ωB97M-V": 11.95, "PBE0-D3(BJ)": 11.46, "r²SCAN-D4": 11.61, "B2GP-PLYP-D3(BJ)": 11.99, "CCSD(T)": 12.01}, {"member": "e⁻ + Zn(OEt)2 → Zn(OEt)⁺ + OEt + 2 e⁻", "note": "In ωB97M-V the form found of Zn(OEt)⁺ lies 0.81 eV above Zn and OEt⁺ (rearranged), so it's at best metastable, and a loose complex of those would be lower. OEt keeps 1 imaginary mode, of up to 64i cm⁻¹, which pushing the atoms that way didn't remove.", "ωB97M-V": 11.66, "PBE0-D3(BJ)": 11.49, "r²SCAN-D4": 11.58, "B2GP-PLYP-D3(BJ)": 11.73}, {"member": "e⁻ + B(OEt)2 → B(OEt)⁺ + OEt + 2 e⁻", "note": "OEt keeps 1 imaginary mode, of up to 64i cm⁻¹, which pushing the atoms that way didn't remove.", "ωB97M-V": 12.23, "PBE0-D3(BJ)": 12.26, "r²SCAN-D4": 12.18, "B2GP-PLYP-D3(BJ)": 12.25, "CCSD(T)": 12.38}, {"member": "e⁻ + Al(OEt)2 → Al(OEt)⁺ + OEt + 2 e⁻", "note": "OEt keeps 1 imaginary mode, of up to 64i cm⁻¹, which pushing the atoms that way didn't remove.", "ωB97M-V": 11.19, "PBE0-D3(BJ)": 11.18, "r²SCAN-D4": 11.16, "B2GP-PLYP-D3(BJ)": 11.27, "CCSD(T)": 11.38}, {"member": "e⁻ + Ga(OEt)2 → Ga(OEt)⁺ + OEt + 2 e⁻", "note": "ωB97M-V is 0.43 eV from CCSD(T) for this value, so the main value is unsure. OEt keeps 1 imaginary mode, of up to 64i cm⁻¹, which pushing the atoms that way didn't remove.", "ωB97M-V": 10.18, "PBE0-D3(BJ)": 10.14, "r²SCAN-D4": 10.35, "B2GP-PLYP-D3(BJ)": 10.54, "CCSD(T)": 10.61}, {"member": "e⁻ + Si(OEt)2 → Si(OEt)⁺ + OEt + 2 e⁻", "note": "OEt keeps 1 imaginary mode, of up to 64i cm⁻¹, which pushing the atoms that way didn't remove.", "ωB97M-V": 10.68, "PBE0-D3(BJ)": 10.72, "r²SCAN-D4": 10.73, "B2GP-PLYP-D3(BJ)": 10.78, "CCSD(T)": 10.91}, {"member": "e⁻ + Ge(OEt)2 → Ge(OEt)⁺ + OEt + 2 e⁻", "note": "OEt keeps 1 imaginary mode, of up to 64i cm⁻¹, which pushing the atoms that way didn't remove.", "ωB97M-V": 10.2, "PBE0-D3(BJ)": 10.16, "r²SCAN-D4": 10.2, "B2GP-PLYP-D3(BJ)": 10.28, "CCSD(T)": 10.41}, {"member": "e⁻ + P(OEt)2 → P(OEt)⁺ + OEt + 2 e⁻", "note": "OEt keeps 1 imaginary mode, of up to 64i cm⁻¹, which pushing the atoms that way didn't remove.", "ωB97M-V": 11.19, "PBE0-D3(BJ)": 11.22, "r²SCAN-D4": 11.17, "B2GP-PLYP-D3(BJ)": 11.22, "CCSD(T)": 11.33}, {"member": "e⁻ + As(OEt)2 → As(OEt)⁺ + OEt + 2 e⁻", "note": "OEt keeps 1 imaginary mode, of up to 64i cm⁻¹, which pushing the atoms that way didn't remove.", "ωB97M-V": 10.76, "PBE0-D3(BJ)": 10.73, "r²SCAN-D4": 10.72, "B2GP-PLYP-D3(BJ)": 10.79, "CCSD(T)": 10.91}, {"member": "e⁻ + Sb(OEt)2 → Sb(OEt)⁺ + OEt + 2 e⁻", "note": "OEt keeps 1 imaginary mode, of up to 64i cm⁻¹, which pushing the atoms that way didn't remove.", "ωB97M-V": 10.35, "PBE0-D3(BJ)": 10.27, "r²SCAN-D4": 10.27, "B2GP-PLYP-D3(BJ)": 10.36, "CCSD(T)": 10.48}, {"member": "e⁻ + S(OEt)2 → S(OEt)⁺ + OEt + 2 e⁻", "note": "OEt keeps 1 imaginary mode, of up to 64i cm⁻¹, which pushing the atoms that way didn't remove.", "ωB97M-V": 11.34, "PBE0-D3(BJ)": 11.13, "r²SCAN-D4": 10.98, "B2GP-PLYP-D3(BJ)": 11.2, "CCSD(T)": 11.45}, {"member": "e⁻ + Se(OEt)2 → Se(OEt)⁺ + OEt + 2 e⁻", "note": "OEt keeps 1 imaginary mode, of up to 64i cm⁻¹, which pushing the atoms that way didn't remove.", "ωB97M-V": 10.89, "PBE0-D3(BJ)": 10.74, "r²SCAN-D4": 10.66, "B2GP-PLYP-D3(BJ)": 10.87, "CCSD(T)": 11.08}], "agreement": {"margin": 0.05, "all methods": {"on_each_member's_sign": {"agree": 17, "disagree": 0}, "on_each_pair's_order": {"agree": 111, "disagree": 12, "too_close_to_tell": 13}}, "PBE0-D3(BJ) against ωB97M-V": {"on_each_member's_sign": {"agree": 17, "disagree": 0}, "on_each_pair's_order": {"agree": 118, "disagree": 2, "too_close_to_tell": 16}, "mean_difference": -0.1, "mean_absolute_difference_as_percent_of_the_mean_size": 1.0, "mean_absolute_difference_in_changes_between_members_as_percent_of_their_mean_size": 21.0}, "r²SCAN-D4 against ωB97M-V": {"on_each_member's_sign": {"agree": 17, "disagree": 0}, "on_each_pair's_order": {"agree": 116, "disagree": 9, "too_close_to_tell": 11}, "mean_difference": -0.106, "mean_absolute_difference_as_percent_of_the_mean_size": 1.2, "mean_absolute_difference_in_changes_between_members_as_percent_of_their_mean_size": 25.0}, "B2GP-PLYP-D3(BJ) against ωB97M-V": {"on_each_member's_sign": {"agree": 17, "disagree": 0}, "on_each_pair's_order": {"agree": 117, "disagree": 4, "too_close_to_tell": 15}, "mean_difference": 0.0718, "mean_absolute_difference_as_percent_of_the_mean_size": 0.8, "mean_absolute_difference_in_changes_between_members_as_percent_of_their_mean_size": 17.0}, "CCSD(T) against ωB97M-V": {"on_each_member's_sign": {"agree": 16, "disagree": 0}, "on_each_pair's_order": {"agree": 106, "disagree": 2, "too_close_to_tell": 12}, "mean_difference": 0.206, "mean_absolute_difference_as_percent_of_the_mean_size": 1.9, "mean_absolute_difference_in_changes_between_members_as_percent_of_their_mean_size": 16.2}}}, {"quantity": "the threshold at 0 K of dissociative attachment, with the electron on what remains, in eV", "methods_and_checks": ["A threshold is the least energy that an electron has to bring for the parts at rest, with no barrier or resonance calculated, and a negative one means that the step gives out energy. Single points in PySCF, in a triple-zeta basis with diffuse functions (quadruple zeta for CCSD(T)), on ωB97X-D3(BJ) structures, with a shared spin–orbit shift and, unless the value is vertical, zero-point energy. A member may never have been made. Each ion has the lowest form that any start reached. Other isomers weren't searched for, and may lie lower. Thresholds of attachment aren't checked against measurements."], "members": [{"member": "e⁻ + Mg(OEt)2 → Mg(OEt)⁻ + OEt", "note": "OEt keeps 1 imaginary mode, of up to 64i cm⁻¹, which pushing the atoms that way didn't remove.", "ωB97M-V": 2.74, "PBE0-D3(BJ)": 2.53, "r²SCAN-D4": 2.62, "B2GP-PLYP-D3(BJ)": 2.9, "CCSD(T)": 2.91}, {"member": "e⁻ + Ti(OEt)2 → Ti(OEt)⁻ + OEt", "note": "OEt keeps 1 imaginary mode, of up to 64i cm⁻¹, which pushing the atoms that way didn't remove.", "ωB97M-V": 4.06, "PBE0-D3(BJ)": 4.13, "r²SCAN-D4": 4.24, "B2GP-PLYP-D3(BJ)": 4.39, "CCSD(T)": 4.38}, {"member": "e⁻ + Zr(OEt)2 → Zr(OEt)⁻ + OEt", "note": "The methods disagree on the spin of Zr(OEt)2: the triplet is lower in r²SCAN-D4, by up to 0.03 eV. The relaxed Zr(OEt)2 is taken as the singlet in every method. In ωB97M-V, Zr(OEt)2 is a mixture of spins (⟨S²⟩ is 0.48, against 0.00 for a pure singlet), and no energy is corrected for that. Its own record has more doubts.", "ωB97M-V": 4.49, "PBE0-D3(BJ)": 4.33, "r²SCAN-D4": 4.34, "B2GP-PLYP-D3(BJ)": 4.74, "CCSD(T)": 4.61}, {"member": "e⁻ + Nb(OEt)2 → Nb(OEt)⁻ + OEt", "note": "In the reference determinant of B2GP-PLYP-D3(BJ), Nb(OEt)⁻ is a mixture of spins (⟨S²⟩ is 4.06, against 3.75 for a pure quartet), which makes B2GP-PLYP-D3(BJ) less sure. OEt keeps 1 imaginary mode, of up to 64i cm⁻¹, which pushing the atoms that way didn't remove.", "ωB97M-V": 4.37, "PBE0-D3(BJ)": 4.46, "r²SCAN-D4": 4.44, "B2GP-PLYP-D3(BJ)": 4.73, "CCSD(T)": 4.55}, {"member": "e⁻ + Ta(OEt)2 → Ta(OEt)⁻ + OEt", "note": "The methods disagree on the spin of Ta(OEt)2: the quartet is lower in PBE0-D3(BJ), by up to 0.06 eV. The relaxed Ta(OEt)2 is taken as the doublet in every method. OEt keeps 1 imaginary mode, of up to 64i cm⁻¹, which pushing the atoms that way didn't remove.", "ωB97M-V": 5.1, "PBE0-D3(BJ)": 4.81, "r²SCAN-D4": 4.97, "B2GP-PLYP-D3(BJ)": 5.39, "CCSD(T)": 5.14}, {"member": "e⁻ + Zn(OEt)2 → Zn(OEt)⁻ + OEt", "note": "OEt keeps 1 imaginary mode, of up to 64i cm⁻¹, which pushing the atoms that way didn't remove.", "ωB97M-V": 1.8, "PBE0-D3(BJ)": 1.71, "r²SCAN-D4": 1.74, "B2GP-PLYP-D3(BJ)": 1.92}, {"member": "e⁻ + B(OEt)2 → B(OEt)⁻ (as loosely held pieces) + OEt", "note": "B(OEt)⁻ has 1 stretched or broken C–O bond (3.29 Å). Without the long bond, its pieces are BO (Hirshfeld charge -0.92) and C2H5 (Hirshfeld charge -0.08). So this value isn't comparable with an intact ion's. OEt keeps 1 imaginary mode, of up to 64i cm⁻¹, which pushing the atoms that way didn't remove.", "ωB97M-V": 2.61, "PBE0-D3(BJ)": 2.83, "r²SCAN-D4": 2.68, "B2GP-PLYP-D3(BJ)": 2.76, "CCSD(T)": 2.71}, {"member": "e⁻ + Si(OEt)2 → Si(OEt)⁻ + OEt", "note": "OEt keeps 1 imaginary mode, of up to 64i cm⁻¹, which pushing the atoms that way didn't remove.", "ωB97M-V": 4.42, "PBE0-D3(BJ)": 3.95, "r²SCAN-D4": 3.87, "B2GP-PLYP-D3(BJ)": 4.38, "CCSD(T)": 4.37}, {"member": "e⁻ + Ge(OEt)2 → Ge(OEt)⁻ + OEt", "note": "OEt keeps 1 imaginary mode, of up to 64i cm⁻¹, which pushing the atoms that way didn't remove.", "ωB97M-V": 3.27, "PBE0-D3(BJ)": 2.99, "r²SCAN-D4": 2.94, "B2GP-PLYP-D3(BJ)": 3.38, "CCSD(T)": 3.36}, {"member": "e⁻ + P(OEt)2 → P(OEt)⁻ + OEt", "note": "OEt keeps 1 imaginary mode, of up to 64i cm⁻¹, which pushing the atoms that way didn't remove.", "ωB97M-V": 2.9, "PBE0-D3(BJ)": 2.78, "r²SCAN-D4": 2.74, "B2GP-PLYP-D3(BJ)": 2.97, "CCSD(T)": 2.93}, {"member": "e⁻ + As(OEt)2 → As(OEt)⁻ + OEt", "note": "OEt keeps 1 imaginary mode, of up to 64i cm⁻¹, which pushing the atoms that way didn't remove.", "ωB97M-V": 2.09, "PBE0-D3(BJ)": 2.01, "r²SCAN-D4": 1.99, "B2GP-PLYP-D3(BJ)": 2.23, "CCSD(T)": 2.19}, {"member": "e⁻ + Sb(OEt)2 → Sb(OEt)⁻ + OEt", "note": "OEt keeps 1 imaginary mode, of up to 64i cm⁻¹, which pushing the atoms that way didn't remove.", "ωB97M-V": 1.62, "PBE0-D3(BJ)": 1.55, "r²SCAN-D4": 1.56, "B2GP-PLYP-D3(BJ)": 1.78, "CCSD(T)": 1.75}, {"member": "e⁻ + S(OEt)2 → S(OEt)⁻ + OEt", "note": "OEt keeps 1 imaginary mode, of up to 64i cm⁻¹, which pushing the atoms that way didn't remove.", "ωB97M-V": 1.02, "PBE0-D3(BJ)": 0.98, "r²SCAN-D4": 0.92, "B2GP-PLYP-D3(BJ)": 1.05, "CCSD(T)": 1.07}, {"member": "e⁻ + Se(OEt)2 → Se(OEt)⁻ + OEt", "note": "OEt keeps 1 imaginary mode, of up to 64i cm⁻¹, which pushing the atoms that way didn't remove.", "ωB97M-V": 0.52, "PBE0-D3(BJ)": 0.49, "r²SCAN-D4": 0.46, "B2GP-PLYP-D3(BJ)": 0.62, "CCSD(T)": 0.64}], "agreement": {"margin": 0.05, "all methods": {"on_each_member's_sign": {"agree": 14, "disagree": 0}, "on_each_pair's_order": {"agree": 85, "disagree": 3, "too_close_to_tell": 3}}, "PBE0-D3(BJ) against ωB97M-V": {"on_each_member's_sign": {"agree": 14, "disagree": 0}, "on_each_pair's_order": {"agree": 86, "disagree": 3, "too_close_to_tell": 2}, "mean_difference": -0.104, "mean_absolute_difference_as_percent_of_the_mean_size": 5.4, "mean_absolute_difference_in_changes_between_members_as_percent_of_their_mean_size": 12.0}, "r²SCAN-D4 against ωB97M-V": {"on_each_member's_sign": {"agree": 14, "disagree": 0}, "on_each_pair's_order": {"agree": 87, "disagree": 3, "too_close_to_tell": 1}, "mean_difference": -0.107, "mean_absolute_difference_as_percent_of_the_mean_size": 5.2, "mean_absolute_difference_in_changes_between_members_as_percent_of_their_mean_size": 11.2}, "B2GP-PLYP-D3(BJ) against ωB97M-V": {"on_each_member's_sign": {"agree": 14, "disagree": 0}, "on_each_pair's_order": {"agree": 88, "disagree": 0, "too_close_to_tell": 3}, "mean_difference": 0.159, "mean_absolute_difference_as_percent_of_the_mean_size": 5.6, "mean_absolute_difference_in_changes_between_members_as_percent_of_their_mean_size": 7.8}, "CCSD(T) against ωB97M-V": {"on_each_member's_sign": {"agree": 13, "disagree": 0}, "on_each_pair's_order": {"agree": 75, "disagree": 0, "too_close_to_tell": 3}, "mean_difference": 0.108, "mean_absolute_difference_as_percent_of_the_mean_size": 3.8, "mean_absolute_difference_in_changes_between_members_as_percent_of_their_mean_size": 5.7}}}]}